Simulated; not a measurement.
{"formula": "Cs2NdTbTe4", "space_group": "P-3m1", "property": "band gap", "method": {"name": "HSE06, without phonons or spin–orbit coupling, but for the values that name the coupling", "program": "our DFT code", "known_error": "In our tests on six semiconductors with 4f electrons in the core, HSE06's gap was narrower than the measured one, mostly an edge of absorption, by 0.35 eV on average and by up to 0.6."}, "notes": ["Real 4f levels can lie within the gap, and absorb light below it.", "The remaining notes are on the crystal's structure and ground state.", "Nd and Tb are calculated as trivalent, with their 4f electrons held in the core, so those moments and levels are left out. Their PAW files are pslibrary's, regenerated with an added f projector that was set by agreement with VASP.", "The ground state's values with spin–orbit coupling are our DFT code's without it, plus the changes that VASP finds in r²SCAN, since our DFT code can't add it with our PAW files that hold 4f electrons in the core."], "caution": "The crystal's structure or ground state is in some doubt; see the notes after the results.", "values": {"band_gap_eV": 1.89, "gap_type": "indirect", "valence_top_at": "Γ", "conduction_bottom_at": "M", "least_direct_gap_eV": 2.63, "least_direct_gap_at": "M", "band_gap_with_spin_orbit_eV": 1.6, "least_direct_gap_with_spin_orbit_eV": 2.45}, "structure": {"cell": {"a": 4.56, "c": 17.735}, "sites": [["Cs", "2d", "1/3", "2/3", 0.2526], ["Nd", "1a", 0, 0, 0], ["Tb", "1b", 0, 0, 0.5], ["Te", "2d", "1/3", "2/3", 0.5946], ["Te", "2d", "1/3", "2/3", 0.8996]], "relaxed_in": "r²SCAN+rVV10", "starting_structure": "a calculated one from the Open Quantum Materials Database"}, "ground_state": {"method": "r²SCAN+rVV10", "program": "our DFT code", "energy_above_hull_meV_per_atom": 1, "band_gap_eV": 1.53, "band_gap_with_spin_orbit_eV": 1.24, "magnetic_order_without_4f_moments": "none"}, "notes_on_the_results": {"notes": ["The gap with spin–orbit coupling is HSE06's, less the 0.29 eV that the coupling takes from the gap in VASP's r²SCAN on this structure. That is only an estimate, and may be too wide, since VASP's band edges weren't searched for. The least direct gap with it is estimated in the same way. The coupling can't be added in our DFT code, since our PAW files with 4f electrons in the core are only scalar-relativistic.", "The remaining notes are on the crystal's structure and ground state.", "The ground state's band edges weren't searched for again with spin–orbit coupling, so its gap with that may be too wide."]}, "run_times": {"this_property": ["Our DFT code, HSE06 single point with band energies (8 atoms, 36 k-points, bands at 2 k-points): 61 s on 16 vCPUs (Intel Xeon)."]}}